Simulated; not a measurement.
{"formula": "ThCoC2", "space_group": "Amm2", "property": "orbital make-up of the electronic states", "method": {"name": "r²SCAN, with Löwdin's projections of the states", "program": "our DFT code", "known_error": "In our tests on 61 crystals, our DFT code and VASP agreed within 0.05 eV on a centre and 1 point on a share nine times in ten, but another choice of orbitals often changes a share by 10 to 60% of itself, and typically moves a centre by 0.1 eV, or by 0.3 for an early metal's d and 0.7 for a metal's p."}, "notes": ["Our DFT code projects the states on free atoms' orbitals, made orthogonal by Löwdin's method, and our own script averages over energy, so counts and shares are approximate.", "A shell's centre is the mean energy of the middle 80% of its filled states, over all its element's atoms, and its marks are the means around their 10% and 90% points. Its count includes its share of the bonds, so a formally empty shell has one too.", "Energies are from the Fermi level, and states are counted down to −12 eV, or −17 for Th 6d and C 2p. A shell may have gaps between its marks, so its centre is a mean and needn't be a level. Weight in a distant band can pull a mark far out, and the centre too.", "Densities of states are of both spins, and are converged to about 5%, except beside narrow peaks and in dips. Those at the Fermi level are averaged over about 0.1 eV, so beside a steep edge they take in its tail.", "The rest of the states lies in shells that aren't named, such as most elements' outer s, or in no orbital, as between the atoms. Most metals' empty p shells aren't projected on, so their neighbours' counts and shares take in part of that weight.", "The d shell of Th is wide enough to take in part of the neighbours' states, so its weight in the filled states and at the Fermi level can be too high.", "The f shell of Th is empty in the free atom, so its count is mixed in from other states, and its weight in the filled states and at the Fermi level depends much on the projection.", "These states are calculated without spin–orbit coupling, which would split Th 5f and Th 6d."], "caution": "The crystal's structure or ground state is in some doubt; see the notes after the results.", "values": {"filled_shells": {"Th 6d": {"electrons_per_atom": 2.4, "centre_eV": -3.87, "lower_mark_eV": -9.8, "upper_mark_eV": -0.7}, "Th 5f": {"electrons_per_atom": 0.6, "centre_eV": -2.55, "lower_mark_eV": -6.6, "upper_mark_eV": -0.5}, "Co 3d": {"electrons_per_atom": 7.7, "centre_eV": -2.17, "lower_mark_eV": -4.8, "upper_mark_eV": -0.9}, "C 2p": {"electrons_per_atom": 3.1, "centre_eV": -5.18, "lower_mark_eV": -9.8, "upper_mark_eV": -1.8}}, "states_at_the_fermi_level_per_eV_per_atom": 0.48, "mean_states_per_eV_per_atom_in_ranges_from_the_fermi_level": {"−1.5 to 0 eV": 0.57, "−0.3 to 0 eV": 0.42, "0 to 0.3 eV": 0.5, "0 to 1.5 eV": 0.54}, "shares_at_the_fermi_level_percent": {"Co 3d": 35, "Th 6d": 27, "C 2p": 22, "Th 5f": 11, "the rest": 6}, "states_at_the_fermi_level_per_eV_per_atom_of_its_element": {"Th 6d": 0.51, "Th 5f": 0.21, "Co 3d": 0.67, "C 2p": 0.21}}, "structure": {"cell": {"a": 3.831, "b": 4.512, "c": 6.077}, "sites": [["Th", "2a", 0, 0, 0], ["Co", "2b", 0.5, 0, 0.3959], ["C", "4e", 0.5, 0.1565, 0.6975]], "relaxed_in": "r²SCAN", "starting_structure": "a calculated one from the Materials Project"}, "ground_state": {"method": "r²SCAN", "program": "our DFT code", "energy_above_hull_meV_per_atom": 0, "magnetic_order": "none"}, "notes_on_the_results": {"notes": ["Within 1.5 eV of the Fermi level the density of states, per eV and atom and averaged over about 0.1 eV, is highest (1.32) at the lower end of that range. Within 1.5 eV of the Fermi level it is lowest (0.30) at +0.50 eV.", "The remaining notes are on the crystal's structure and ground state.", "Learned potentials relaxed some other structures of this formula and put them higher, and DFT didn't calculate them, so one may still be lower."]}, "run_times": {"this_property": ["Our DFT code, r²SCAN single point with density of states (4 atoms, 900 k-points, 5,508-point k-mesh for the density of states): 40 s on 4 vCPUs (AMD EPYC)."]}}